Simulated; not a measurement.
{"formula": "ZnTiSb(PO4)3", "space_group": "R3c", "property": "relaxed structure and formation energy", "method": {"name": "r²SCAN", "program": "dft", "known_error": "On oxides and halides in our tests, it missed measured formation enthalpies by 0.07 eV per atom and volumes by 1% on average. Its competing phases and elements may have used any of our builds. Put on one zero, their energies agreed within 0.13 meV per atom in nine of ten, but about one magnetic run in fifty ended in another state."}, "notes": ["A learned potential took the relaxation's first steps, and DFT finished it. No distortion of lower symmetry was looked for, except any that an order of spins or orbitals brings, so the crystal may be unstable against one.", "The values with spin–orbit coupling rest on a further run, with no atom moved. All the others leave it out.", "The hull is built from a list of measured and predicted phases of these elements, in the same method. Most of those were relaxed by a learned potential and then loosely by DFT, which in a few left the potential's cell as it was.", "In our tests the cohesive energies of 22 transition metals missed by 0.4 eV per atom on average, and a compound carries its elements' errors in proportion.", "A label such as O1 counts that element's sites, in the structure's order.", "Our list of phases has no other structure of this formula, so none was compared.", "The relaxed crystal is itself among the listed phases, one from the Materials Project.", "The gap in r²SCAN is typically 20 to 30% too narrow, by our tests."], "structure": {"cell": {"a": 8.827, "c": 19.518}, "sites": [["Zn", "6a", 0, 0, -0.0005], ["Ti", "6a", 0, 0, 0.1549], ["Sb", "6a", 0, 0, 0.3403], ["P", "18b", 0.0027, 0.3198, 0.2557], ["O", "18b", -0.002, 0.1669, 0.9191], ["O", "18b", 0.0035, 0.2549, 0.3266], ["O", "18b", 0.005, 0.1934, 0.1998], ["O", "18b", 0.1665, 0.0015, 0.5773]], "relaxed_in": "r²SCAN", "before_relaxation": {"source": "a calculated one from the Materials Project", "space_group": "R3c", "cell": {"a": 8.89, "c": 19.985}, "sites": [["Zn", "6a", 0, 0, 0], ["Ti", "6a", 0, 0, 0.1549], ["Sb", "6a", 0, 0, 0.3404], ["P", "18b", 0.0033, 0.3188, 0.2553], ["O", "18b", 0.0009, 0.1692, 0.9191], ["O", "18b", 0.0051, 0.2534, 0.325], ["O", "18b", 0.0068, 0.1928, 0.2002], ["O", "18b", 0.1665, 0.0015, 0.5774]]}}, "values": {"formation_energy_eV_per_atom": -2.279, "energy_above_hull_meV_per_atom": 93, "cohesive_energy_eV_per_atom": 5.22, "band_gap_eV": 1.52, "gap_is_direct": false, "least_direct_gap_eV": 1.53, "density_g_per_cm3": 3.93, "volume_Å3_per_atom": 12.19, "magnetic_order": "none", "formation_energy_with_spin_orbit_eV_per_atom": -2.276, "band_gap_with_spin_orbit_eV": 1.51, "least_direct_gap_with_spin_orbit_eV": 1.53, "dimensions_of_bonding": 3, "is_polar": true, "nearest_neighbours_Å": {"P–O": 1.5, "Ti–O": 1.9, "Zn–O": 2.11, "Sb–O": 2.14}, "neighbours": {"Zn": "6 O (3 at 2.11 and 3 at 2.16 Å)", "Ti": "6 O (3 at 1.90 and 3 at 2.11 Å) [TiO₆ octahedron, uneven bonds, angles 74 to 100°]", "Sb": "6 O (3 at 2.14 and 3 at 2.25 Å)", "P": "4 O (1 at 1.50, 2 at 1.55 and 1 at 1.57 Å)", "O1": "1 P at 1.55 Å, 1 Sb at 2.14 Å and 1 Zn at 2.16 Å", "O2": "1 P at 1.50 Å and 1 Sb at 2.25 Å (P–O–Sb 119°)", "O3": "1 P at 1.57 Å and 1 Ti at 1.90 Å (P–O–Ti 163°)", "O4": "1 P at 1.55 Å, 1 Ti at 2.11 Å and 1 Zn at 2.11 Å"}, "shortest_distances_of_other_pairs_Å": {"Zn–Ti": 3.03, "Zn–Sb": 3.11, "Ti–Sb": 3.62}, "lowest_mixture_of_other_formulas": [{"formula": "SbPO4", "space_group": "P2_1/m", "share_of_atoms": 0.333, "formation_energy_eV_per_atom": -2.025, "structure_is_from": "the Materials Project"}, {"formula": "Ti2O(PO4)2", "space_group": "C2/m", "share_of_atoms": 0.241, "formation_energy_eV_per_atom": -2.845, "structure_is_by_analogy": true}, {"formula": "Zn3(PO4)2", "space_group": "C2/c", "share_of_atoms": 0.241, "formation_energy_eV_per_atom": -2.133, "structure_is_from": "the Materials Project"}, {"formula": "TiP2O7", "space_group": "P2_1/c", "share_of_atoms": 0.185, "formation_energy_eV_per_atom": -2.691, "structure_is_by_analogy": true}], "energy_above_that_mixture_meV_per_atom": 93}, "notes_on_the_results": {"notes": ["Through its 6 O, Zn shares faces with 1 Ti and 1 Sb, and corners with 6 P. Through its 6 O, Ti shares a face with 1 Zn, and corners with 6 P. Through its 6 O, Sb shares a face with 1 Zn, and corners with 6 P. Through its 4 O, P shares corners with 2 Zn, 2 Ti and 2 Sb.", "The formation energy is relative to hcp Zn, ω-Ti (lower in r²SCAN than its usual form), rhombohedral Sb, black P (measured enthalpies usually start from red P or else from white P, which lies higher) and O₂ molecules.", "No moments survive from a start with parallel spins.", "The band gap is indirect, from Γ to a point near k = (0.2, 0.4, 1). The least direct gap lies at Γ. Here k is in the reciprocal axes of the conventional cell."]}, "run_times": {"relaxation_and_ground_state": ["The learned potential PET-MAD, first guess at the structure, which DFT may not use (36 atoms): 16 s on 4 vCPUs (AMD EPYC).", "r²SCAN single point, 2 runs (36 atoms): 8 s (16 k-points) and 27 s (3×3×3 k-mesh, spin-polarised) on 4 vCPUs (Intel Xeon).", "r²SCAN single point (36 atoms, 108 k-points): 13 s on 16 vCPUs (Intel Xeon).", "r²SCAN relaxation (36 atoms, 3×3×3 k-mesh, 9 steps): 14 s on 16 vCPUs (Intel Xeon).", "r²SCAN single point with band energies, 2 runs (36 atoms, 3×3×3 k-mesh): 19 s (bands at 22 k-points) and 29 s (bands at 36 k-points) on 16 vCPUs (Intel Xeon).", "r²SCAN+SOC single point with band energies (36 atoms, 16 k-points, bands at 10 k-points): 37 s on 16 vCPUs (Intel Xeon).", "Together these used 33 vCPU-minutes."]}}